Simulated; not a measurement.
{"formula": "BiCo2F9", "space_group": "C2", "property": "relaxed structure and formation energy", "method": {"name": "r²SCAN+U (U = 2.3 eV on Co)", "program": "dft", "known_error": "On oxides and halides with a U in our tests, it missed measured formation enthalpies by 0.03 eV per atom and volumes by 1% on average. Its competing phases and elements may have used any of our builds. Put on one zero, their energies agreed within 0.13 meV per atom in nine of ten, but about one magnetic run in fifty ended in another state."}, "notes": ["A learned potential took the relaxation's first steps, and DFT finished it. No distortion of lower symmetry was looked for, except any that an order of spins or orbitals brings, so the crystal may be unstable against one.", "The values with spin–orbit coupling rest on a further run, with no atom moved and the spins started along c. All the others leave it out. In our tests on four compounds of Pb, formation energies lay 0.12 eV per atom below measured enthalpies on average without the coupling, and 0.03 below with it.", "The hull is built from a list of measured and predicted phases of these elements, in the same method. Most of those were relaxed by a learned potential and then loosely by DFT, which in a few left the potential's cell as it was.", "The energies of the metals with a U, and of O₂, F₂ and Cl₂, each have a shift that is fitted to measured formation enthalpies.", "In our tests on fluorides of Cr and Co, the method favoured the metal's higher valence by about 0.2 eV per metal atom, which bears on the energy above the hull.", "A label such as F1 counts that element's sites, in the structure's order.", "The formation energy is relative to rhombohedral Bi, Co's fitted energy and F₂'s fitted energy.", "Our list of phases has no other structure of this formula, so none was compared.", "In our tests on five chlorides and bromides, the gap in r²SCAN with a U was up to 1.5 eV too narrow. We have tested no fluoride, whose gap may be several eV too narrow.", "r²SCAN+U can choose the wrong magnetic order, or give one to a crystal that really has none.", "With a U, an order of the d orbitals can distort a crystal far more than it really does."], "caution": "Some of these results are doubtful; see the notes after them.", "structure": {"cell": {"a": 8.575, "b": 5.222, "c": 7.346, "beta": 90.66}, "sites": [["Bi", "2a", 0, 0, 0], ["Co", "4c", 0.1688, 0.4986, 0.3539], ["F", "2b", 0, 0.6259, 0.5], ["F", "4c", 0.0213, 0.3375, 0.2079], ["F", "4c", 0.1612, 0.7841, 0.1806], ["F", "4c", 0.1749, 0.8499, 0.8032], ["F", "4c", 0.1907, 0.1859, 0.5063]], "relaxed_in": "r²SCAN+U (U = 2.3 eV on Co)", "before_relaxation": {"source": "a calculated one, made by putting other elements into a structure from the Materials Project or the Crystallography Open Database and relaxing it with the learned potential PET-OMat", "space_group": "P321", "cell": {"a": 5.357, "c": 7.249}, "sites": [["Bi", "1a", 0, 0, 0], ["Co", "2d", "1/3", "2/3", 0.3556], ["F", "3f", 0.6014, 0, 0.5], ["F", "6g", 0.0701, 0.3603, 0.196]]}}, "values": {"formation_energy_eV_per_atom": -2.252, "energy_above_hull_meV_per_atom": 44, "band_gap_eV": 2.01, "gap_is_direct": true, "least_direct_gap_eV": 2.01, "density_g_per_cm3": 5.03, "volume_Å3_per_atom": 13.71, "magnetic_order": "antiferromagnetic", "kind_of_order_is_decided_in_this_method": true, "net_moment_μB_per_formula_unit": 0.0, "formation_energy_with_spin_orbit_eV_per_atom": -2.201, "band_gap_with_spin_orbit_eV": 1.97, "dimensions_of_bonding": 3, "is_polar": true, "nearest_neighbours_Å": {"Co–F": 1.85, "Bi–F": 2.21}, "neighbours": {"Bi": "6 F (2 at 2.21, 2 at 2.24 and 2 at 2.34 Å) [BiF₆ trigonal prism]", "Co": "6 F at 1.85 to 1.99 Å [CoF₆ octahedron, angles 86 to 95°]", "F1 and F5": "2 Co at 1.85 to 1.99 Å (140 to 143° apart)", "F2, F3 and F4": "1 Co at 1.85 to 1.96 Å and 1 Bi at 2.21 to 2.34 Å (Co–F–Bi 136 to 142°)"}, "shortest_distances_of_other_pairs_Å": {"Co–Co": 3.62, "Bi–Co": 3.87}, "lowest_mixture_of_other_formulas": [{"formula": "CoF3", "space_group": "C2/c", "share_of_atoms": 0.667, "formation_energy_eV_per_atom": -2.131}, {"formula": "BiF3", "space_group": "Pnma", "share_of_atoms": 0.333, "formation_energy_eV_per_atom": -2.628, "structure_is_from": "the Materials Project"}], "energy_above_that_mixture_meV_per_atom": 44}, "notes_on_the_results": {"notes": ["The crystal's relaxation began in space group P321 with 12 atoms in the primitive cell, and didn't keep that symmetry.", "Through its 6 F, Bi shares corners with 6 Co. Through its 6 F, Co shares corners with 3 Bi and 3 Co (Co–F–Co 140 to 143°).", "Occupations of the d shells' natural orbitals, out of 1 for each spin, with U = 2.3 eV on Co: Co, majority 1.00, 0.99 × 4 and minority 1.00, 0.31, 0.18, 0.12, 0.11.", "The electrons with a U may settle in several states, and this is the lowest that a search found in this cell. The orbitals with a U have less symmetry than the starting structure, and the atoms were free to follow.", "The band gap is direct, at the zone-boundary point k = (0.5, 0.5, 0). The conduction bands are as low at the zone-boundary point k = (1, 0, −0.5), to within 0.01 eV. Here k is in the reciprocal axes of the conventional cell."]}, "run_times": {"relaxation_and_ground_state": ["r²SCAN+U single point, 20 runs: from 11 s (12 atoms, 48 k-points, light settings) to 36 s (12 atoms, 64 k-points, spin-polarised) on 4 vCPUs (AMD EPYC), summing to 8.8 min.", "r²SCAN+U single point, 7 runs (spin-polarised): from 15 s (24 atoms, 72 k-points, light settings) to 38 s (12 atoms, 240 k-points) on 16 vCPUs (AMD EPYC), summing to 2.8 min.", "r²SCAN+U search for the lowest filling of the orbitals, 3 runs (12 atoms, 18 k-points, spin-polarised, light settings): 2.0 to 4.2 min each on 4 vCPUs (AMD EPYC), summing to 8.8 min.", "r²SCAN+U relaxation, 6 runs (12 atoms, spin-polarised): from 19 s (63 k-points, 2 steps) to 65 s (72 k-points, 12 steps) on 16 vCPUs (AMD EPYC), summing to 3.4 min.", "r²SCAN+U relaxation, 2 runs (12 atoms): 17 s (63 k-points, 7 steps) and 24 s (64 k-points, 5 steps) on 4 vCPUs (AMD EPYC).", "r²SCAN+U single point with band energies, 2 runs (12 atoms, 240 k-points, spin-polarised): 29 s (bands at 36 k-points) and 53 s (bands at 196 k-points) on 16 vCPUs (AMD EPYC).", "r²SCAN+U single point with band energies (12 atoms, 48 k-points, bands at 13 k-points, spin-polarised): 27 s on 4 vCPUs (AMD EPYC).", "r²SCAN+U+SOC single point with band energies (12 atoms, 48 k-points, bands at 13 k-points): 74 s on 16 vCPUs (AMD EPYC).", "Together these used 3.6 vCPU-hours."]}}